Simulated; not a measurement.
{"title": "A matched pair for the selective deposition of Ru: Ru(tmm)(CO)₃, with FC₆H₄NH₂ as the inhibitor, on Ru(0001) and on SiO₂", "precursor": "Ru(tmm)(CO)₃ [tricarbonyl(trimethylenemethane)ruthenium]", "inhibitor": "FC₆H₄NH₂ [4-fluoroaniline]", "series": ["Selective deposition: Ru(tmm)(CO)₃ [tricarbonyl(trimethylenemethane)ruthenium], after each inhibitor, on two surfaces. The first is bare Ru(0001), and the second is amorphous SiO₂ with 4.1 OH per nm²"], "method": "Plane-wave PAW DFT, on periodic slabs. Learned potentials quenched any glass and proposed the poses and paths, and r²SCAN+rVV10 refined the lowest, so it gives the structures, bond lengths and charges. The other functionals' energies are single points on those structures, with hybrids only where the slab has a gap. A lower pose or path may exist, and only a few sorts of first reaction were searched. On a layer those were up to three sorts at what is left of the surface, and one attack on the inhibitor.", "known_errors": "Such calculations failed our test of whether they predict a measured selectivity. A kinetic rule, which we fixed beforehand, turned their energies into a call of growth on one surface, on the other, or with no selectivity. It was right for 22 of 50 published cases (44%), where always saying “no selectivity” is right for 25. Of the 25 selective cases it got 6 and had 3 backwards, and it called 9 of the other 25 selective. Where all the functionals agreed it was right for 19 of 38. On 24 further cases it got 11, as does that same guess. This tests the slabs, the energies and that rule together, and says nothing of any one energy's accuracy. The simpler comparisons of rates that are given here weren't tested themselves, and neither they nor the methods' agreement should be read as a forecast of whether or where a film grows. Each surface is one small, ideal patch, which is taken to stay as it is. A rate is that of the most reactive site that was found, however scarce, so a face with few such sites can seem as reactive as one with many. Steps, grain boundaries, dirt, later reactions, the precursor's decomposition in the gas and the growth of nuclei are left out, so a ratio of first steps' rates isn't a film's selectivity. This method's transition states missed our check against measurements: r²SCAN+rVV10 put 18 of 19, mostly of small molecules on silicon and metals, lower against the gas than experiments do, and was off by 0.38 eV on average (76% of their mean size, or 3.7 decades in a rate at 250 °C), and rev-vdW-DF2 by 0.30 eV (59%). A second check judged r²SCAN+rVV10's mean errors by pass marks that we fixed beforehand. Its measurements are mostly of small molecules, and its desorptions mostly of weakly bound ones, near 200 K. The 55 free-energy barriers to desorption from metals were 22% off, mostly too high, which passes, but is no better than guessing one value for all (rev-vdW-DF2 was 30% off, mostly too low, and misses). Without Au and Ag r²SCAN+rVV10's error is 32%, which would miss. The 31 on bare oxides and graphite were 18% off, which passes (rev-vdW-DF2 was 29% off, and misses). The 20 prefactors of desorption were 1.5 decades off, mostly too high, which only just passes, but is no better than guessing one value for all. The 16 free-energy barriers to a first reaction on metals were 26% off, mostly too low, which misses (rev-vdW-DF2 was 26% off, mostly too low, and misses). The 14 free-energy barriers to a layer's decomposition on metals were 51% off, mostly too high, which misses, and is no better than guessing one value for all (rev-vdW-DF2 was 50% off, and misses). The worst was four times too high, in a perfect layer that left its fragments no free site, and 3 more layers gave no value. The 10 chances that a precursor reacts at a collision were 4.2 decades off, too high in 8, which misses, and is no better than guessing one value for all (rev-vdW-DF2 was 4.0 decades off, too high in 8, and misses). About half of those references are our estimates from the dose that saturates a face, whereas the calculation is for its best site. The 12 chances that H₂ or CH₄ reacts at a collision with a metal were 1.6 decades off, too high in 12, which passes (rev-vdW-DF2 was 1.0 decades off, too high in 10, and passes). The 43 full layers' densities were 27% off, which misses. On metals the outcome was right for 42 of 43 molecules that react on heating, and 18 of 27 that leave whole, which misses. Another 5 of its slowest cases hadn't ended. No rate was checked for a precursor of Mo, Ru or Hf, on a native oxide, or for any precursor on a layer. The SiO₂ slab isn't in its lowest form. The values here count from the slab as it was prepared, unless they say otherwise.", "definitions": "Energies are electronic ones, in eV, with no zero-point term. A binding energy, a top and a reaction energy count from the surface and the molecule apart, and are negative where they lie lower. A reaction's top is its highest saddle, or what stands in for one, and its products may lie higher still. Its barrier is that top above the whole molecule's bound state, as it's given. No barrier was searched between that state and the gas or a path's start, so the desorption barrier is taken as the binding's size. A reaction's values are those of the site where its path was followed, and its product may lie lower at another. A table of the fastest reaction's rates takes each method's own fastest at each temperature. But on a layer each reaction's way in from the gas was followed too, and gives the top where it's the harder step. A star marks what is bound to the surface, and ·H a molecule or ligand that has taken up a hydrogen.", "rates": {"about": "Rates are by transition-state theory, from each named method's energies on r²SCAN+rVV10's structures, with a value for each temperature. The spread is the range of the methods' logarithms. rev-vdW-DF2 and optB88-vdW are close kin, so their agreement shows little. Gases are ideal, with their translation, rigid rotation, symmetry number and spin. Calculated vibrations are r²SCAN+rVV10's harmonic ones, of the whole molecule and of the surface's light atoms that it engages. A small imaginary one counts as real, and any under 50 cm⁻¹ is raised to that. Estimated vibrations come from a rule of ours, which turns a gas's rigid motions into soft vibrations and is fitted to calculated ones, so their prefactors are only typical ones. On 919 calculated states, most of them outside that fit, it misses the free energy's thermal part by 12% on average (about 13-fold in a rate at 280 °C), and by far more with bulky ligands, so it's shifted to match a like calculated state where there is one. For a bulky precursor that is bonded or reacting on an insulator's layer, that shift instead comes from fits of ours to how tightly its structure is held, made on about 4,000 calculated states. With each face left out in turn, they miss those states' thermal part by 5% on average (about threefold in a rate at 250 °C). They're less sure in the most crowded states, and at a top that is no saddle. On a conductor's layer the same fits are used, and are less sure, since they were made on insulators. They're corrected there by half of their mean miss on the clean face, for that precursor or else for others. Every site is taken to cover 0.2 nm², to match the calculated one, to ignore its neighbours and to trap each molecule that strikes it while it's empty. Desorption follows from that by detailed balance. “At once” marks a constant over kT/h, about 10¹³ s⁻¹, where this theory fails and no spread is given. A reaction's rate is how fast an unreacted site is converted for good, if that were its only reaction. A product can fall back until its by-product leaves, or until a further step uses it up, which is assumed to take a second. Only the time that a site spends unreacted is counted, unless a reaction's note says otherwise, so a rate can exceed that step's. An H atom that splits off an arriving molecule on a metal is assumed not to return. The rate includes the wait for a molecule, so it can't exceed the collisions, and methods that all reach that limit may still differ on the barrier. Tunnelling, other conformers and a weakly bound molecule's free gliding are left out, so the spread isn't the whole error. These are single steps on an ideal face, and not rates of growth.", "celsius": [150, 250, 350], "pressures_Pa": {"precursor": 10, "inhibitor": 100}}, "surfaces": {"Ru(0001)": {"is": "bare Ru(0001)", "work_function_eV": {"r²SCAN+rVV10": 5.15}}, "SiO₂": {"is": "amorphous SiO₂ with 4.1 OH per nm²", "note": "This is one patch of 1.5 nm² of one glass, whose sites differ from each other and from other patches'. It has strained small rings, and hollows about 5 Å deep.", "its_form_here": "These are the values of another form of the surface, 0.02 eV below the prepared one in r²SCAN+rVV10, to which it relaxed once a molecule was taken off.", "slab's_band_edges_from_the_vacuum_eV": {"r²SCAN+rVV10": {"highest_filled": -7.92, "lowest_empty": -1.73}, "HSE06-D3(BJ)": {"highest_filled": -8.86, "lowest_empty": -1.55}}}}, "precursor_on_the_clean_surfaces": {"Ru(0001)": {"cell": "1.01 nm², 64 atoms before the gas, 3×3 k-points and 540 eV", "doubts": ["Some of these results are doubtful; see the notes after them."], "whole_molecule": {"held_by": "10 bonds between its C and the face's Ru, 3 bonds between its Ru and the face's Ru and 1 bond between its O and the face's Ru", "shortest_distances_Å": {"its C to the face's Ru": 2.0, "its Ru to the face's Ru": 2.66, "its O to the face's Ru": 2.19}, "its_most_stretched_bond": "Ru–C, by 61%", "bader_charge_of_the_bound_molecule_e": -1.39, "binding_energy_eV": {"r²SCAN+rVV10": -4.17, "rev-vdW-DF2": -3.54, "optB88-vdW": -3.2, "spread": "0.97 eV (23%)"}, "vibrations": "calculated", "desorption": {"log10_prefactor_per_second_at_250_C": 18.9, "log10_rate_constant_per_second": {"r²SCAN+rVV10": [-32.3, -22.5, -15.8], "rev-vdW-DF2": [-24.7, -16.3, -10.7], "optB88-vdW": [-20.7, -13.1, -8.0], "spread": [11.6, 9.4, 7.8]}}}, "fastest_reaction_by_r²SCAN+rVV10_at_250_C": {"equation": "Ru(tmm)(CO)₃ → C₇H₅O₃Ru* + H*, by C–H scission", "doubts": ["Its top is the highest structure on the lowest way through all that DFT's search calculated, and may be no true saddle.", "Some of these results are doubtful; see the notes after them."], "sort": "scission of one of its C–H bonds", "lengths_at_its_top_Å": {"C–H, parting": 1.57}, "bader_charge_of_the_gas's_atoms_at_its_end_e": -1.74, "reaction_energy_eV": {"r²SCAN+rVV10": -4.55, "rev-vdW-DF2": -3.88, "optB88-vdW": -3.49, "spread": "1.06 eV (23%)"}, "vibrations": "calculated", "log10_prefactor_per_second_at_250_C": 13.1, "notes_on_the_results": {"doubts": ["An approximate top stands in for its transition state, so its rate is rough."]}}, "other_reactions": [{"equation": "Ru(tmm)(CO)₃ → Ru(tmm)(CO)₂* + CO*", "doubts": ["Some of these results are doubtful; see the notes after them."], "r²SCAN+rVV10": {"reaction_energy_eV": -4.26}, "notes_on_the_results": {"doubts": ["At 250 °C its product mostly falls back.", "Its top has no imaginary vibration among the atoms that were moved, so it's very flat, or needs more of the face to move.", "Its reaction energy is that of a lower form of the product, to which no way was calculated."]}}], "notes_on_the_results": {"doubts": ["The bound molecule has a bond far longer than in the gas (Ru–C, by 61%), so it's only loosely called whole. Its binding, and the barriers that count from it, are those of a molecule that has already opened or partly come apart."]}}, "SiO₂": {"cell": "1.45 nm², 101 atoms before the gas, 1×1 k-points and 540 eV", "whole_molecule": {"held_by": "1 hydrogen bond between its O and the face's H", "shortest_distances_Å": {"its O to the face's H": 2.04}, "bader_charge_of_the_bound_molecule_e": 0.04, "binding_energy_eV": {"r²SCAN+rVV10": -0.86, "rev-vdW-DF2": -0.73, "optB88-vdW": -1.06, "HSE06-D3(BJ)": -0.93, "ωB97M-V": -0.89, "spread": "0.33 eV (38%)"}, "vibrations": "calculated", "desorption": {"log10_prefactor_per_second_at_250_C": 17.6, "log10_rate_constant_per_second": {"r²SCAN+rVV10": [8.8, 10.5, 11.6], "rev-vdW-DF2": [10.3, 11.7, 12.7], "optB88-vdW": [6.3, 8.5, 9.9], "HSE06-D3(BJ)": [7.9, 9.8, 11.0], "ωB97M-V": [8.4, 10.2, 11.4], "spread": [4.0, 3.2, 2.8]}}}, "fastest_reaction_by_r²SCAN+rVV10_at_250_C": {"equation": "O–H* + Ru(tmm)(CO)₃ → O–Ru(CO)₃(tmm·H)*", "doubts": ["Some of these results are doubtful; see the notes after them."], "sort": "addition of the face's O–H to its tmm ligand and its Ru", "lengths_at_its_top_Å": {"O–H, parting": 1.51, "H–C, forming": 1.3, "Ru–O, forming": 3.41}, "bader_charge_of_the_gas's_atoms_at_its_end_e": 0.73, "reaction_energy_eV": {"r²SCAN+rVV10": -1.23, "rev-vdW-DF2": -1.05, "optB88-vdW": -1.39, "HSE06-D3(BJ)": -1.19, "ωB97M-V": -1.33, "spread": "0.34 eV (28%)"}, "vibrations": "calculated", "log10_prefactor_per_second_at_250_C": 12.0, "notes_on_the_results": {"doubts": ["By r²SCAN+rVV10 at 250 °C its product mostly falls back, so its rate rests on the assumed further step, and would be higher if that is quicker.", "Its reaction energy is that of a lower form of the product, to which no way was calculated."]}}, "other_reactions": [{"equation": "Ru(tmm)(CO)₃ → Ru(tmm)(CO)₂* + CO", "doubts": ["Some of these results are doubtful; see the notes after them."], "r²SCAN+rVV10": {"reaction_energy_with_the_by_product_in_the_gas_eV": 0.93}, "notes_on_the_results": {"doubts": ["Its saddle is very loose, or another motion's."]}}]}}, "inhibitor_on_the_clean_surfaces": {"Ru(0001)": {"cell": "1.01 nm², 64 atoms before the gas, 3×3 k-points and 570 eV", "whole_molecule": {"held_by": "5 bonds between its C and the face's Ru and 1 bond between its N and the face's Ru", "shortest_distances_Å": {"its C to the face's Ru": 2.09, "its N to the face's Ru": 2.22}, "its_most_stretched_bond": "C–C, by 5%", "bader_charge_of_the_bound_molecule_e": -0.41, "binding_energy_eV": {"r²SCAN+rVV10": -3.35, "rev-vdW-DF2": -2.9, "optB88-vdW": -2.62, "spread": "0.73 eV (22%)"}, "vibrations": "calculated", "desorption": {"log10_prefactor_per_second_at_250_C": 19.1, "log10_rate_constant_per_second": {"r²SCAN+rVV10": [-20.7, -13.1, -7.9], "rev-vdW-DF2": [-15.3, -8.7, -4.3], "optB88-vdW": [-12.1, -6.1, -2.1], "spread": [8.6, 7.0, 5.8]}}}, "fastest_reaction_by_r²SCAN+rVV10_at_250_C": {"equation": "FC₆H₄NH₂ → C₆H₅FN* + H*, by C–H scission", "doubts": ["Some of these results are doubtful; see the notes after them."], "sort": "scission of one of its C–H bonds", "lengths_at_its_top_Å": {"C–H, parting": 1.66}, "bader_charge_of_the_gas's_atoms_at_its_end_e": -0.89, "reaction_energy_eV": {"r²SCAN+rVV10": -3.09, "rev-vdW-DF2": -2.61, "optB88-vdW": -2.28, "spread": "0.81 eV (26%)"}, "vibrations": "calculated", "log10_prefactor_per_second_at_250_C": 13.2, "notes_on_the_results": {"doubts": ["By r²SCAN+rVV10 at 250 °C its H could return within a second, so its rate holds only if that H is carried off."]}}, "other_reactions": [{"equation": "FC₆H₄NH₂ → C₆H₅FN* + H*, by N–H scission", "doubts": ["Some of these results are doubtful; see the notes after them."], "r²SCAN+rVV10": {"reaction_energy_eV": -3.34}, "notes_on_the_results": {"doubts": ["Its reaction energy is that of a lower form of the product, to which no way was calculated."]}}]}, "SiO₂": {"cell": "1.45 nm², 101 atoms before the gas, 1×1 k-points and 570 eV", "whole_molecule": {"held_by": "1 hydrogen bond between its N and the face's H and 1 hydrogen bond between its H and the face's O", "shortest_distances_Å": {"its N to the face's H": 1.61, "its H to the face's O": 2.14}, "bader_charge_of_the_bound_molecule_e": 0.09, "binding_energy_eV": {"r²SCAN+rVV10": -1.14, "rev-vdW-DF2": -1.07, "optB88-vdW": -1.34, "HSE06-D3(BJ)": -1.21, "ωB97M-V": -1.15, "spread": "0.27 eV (24%)"}, "vibrations": "calculated", "desorption": {"log10_prefactor_per_second_at_250_C": 18.4, "log10_rate_constant_per_second": {"r²SCAN+rVV10": [5.8, 8.2, 9.8], "rev-vdW-DF2": [6.7, 8.9, 10.4], "optB88-vdW": [3.5, 6.3, 8.2], "HSE06-D3(BJ)": [4.9, 7.5, 9.2], "ωB97M-V": [5.7, 8.1, 9.8], "spread": [3.2, 2.6, 2.2]}}}, "fastest_reaction_by_r²SCAN+rVV10_at_250_C": {"equation": "OH* + FC₆H₄NH₂ → C₆H₅FN* + H₂O", "sort": "condensation of its N–H with the face's O–H group", "lengths_at_its_top_Å": {"N–H, parting": 1.27, "Si–O, parting": 2.12, "H–O, forming": 1.25, "Si–N, forming": 1.82}, "desorption_barrier_of_the_by_product_eV": {"r²SCAN+rVV10": 0.51, "rev-vdW-DF2": 0.47, "optB88-vdW": 0.51, "HSE06-D3(BJ)": 0.49, "ωB97M-V": 0.49, "spread": "0.04 eV (8%)"}, "vibrations": "calculated", "log10_prefactor_per_second_at_250_C": 12.7}, "other_reactions": [{"equation": "FC₆H₄NH₂ → C₆H₅FN* + H*, by N–H scission, opening one of the face's Si–O bonds", "doubts": ["Some of these results are doubtful; see the notes after them."], "r²SCAN+rVV10": {"reaction_energy_eV": -0.48}, "notes_on_the_results": {"doubts": ["At 250 °C its product mostly falls back.", "Its reaction energy is that of a lower form of the product, to which no way was calculated."]}}]}}, "inhibitor_layers": {"Ru(0001)": {"form": "a layer of C₆H₅NF from FC₆H₄NH₂, held by C–Ru and N–Ru bonds (FC₆H₄NH₂ → C₆H₅NF* + ½ H₂)", "molecules_in_the_cell": 4, "molecules_per_nm2": 2.5, "height_Å": 3.8, "bonds_to_the_face": {"N–Ru": {"for_each_molecule": 1.2, "mean_Å": 2.14}, "C–Ru": {"for_each_molecule": 4.2, "mean_Å": 2.29}}, "share_of_the_face_hidden_from_above": 0.88, "widest_opening_from_above_Å": 2.0, "widest_opening_with_one_missing_Å": 4.0, "energy_of_adding_the_first_eV": {"r²SCAN+rVV10": -2.64, "rev-vdW-DF2": -2.26, "optB88-vdW": -2.05, "spread": "0.59 eV (22%)"}}, "SiO₂": {"form": "a layer of C₆H₅NF from FC₆H₄NH₂, held by N–Si bonds, in place of some of the face's OH (FC₆H₄NH₂ + OH* → C₆H₅NF* + H₂O)", "molecules_in_the_cell": 5, "molecules_per_nm2": 3.4, "height_Å": 4.1, "bonds_to_the_face": {"N–Si": {"for_each_molecule": 1.0, "mean_Å": 1.7}}, "hydrogen_bonds": {"the face's O–H to its N": {"for_each_molecule": 0.2, "mean_Å": 2.02}, "its N–H to the face's O": {"for_each_molecule": 0.2, "mean_Å": 2.16}}, "share_of_the_face_hidden_from_above": 0.82, "widest_opening_from_above_Å": 3.5, "widest_opening_with_one_missing_Å": 3.4, "face's_protons_left_in_the_cell": {"O–H": 1}, "energy_of_adding_the_first_eV": {"r²SCAN+rVV10": 0.01, "rev-vdW-DF2": 0.04, "optB88-vdW": -0.16, "HSE06-D3(BJ)": -0.11, "ωB97M-V": -0.1, "spread": "0.20 eV"}, "notes_on_the_results": {"doubts": ["By r²SCAN+rVV10 this form wouldn't be taken up in 100 s at 100 Pa and then stay for a second, between 100 and 300 °C, so the layer may not form.", "At 200 °C, with the inhibitor at 100 Pa and what it gives off at 0.1 Pa, this layer's free energy is about 0.5 eV a cell above that of a layer of 1 molecule, by r²SCAN+rVV10 and a lone molecule's thermal terms. So it would fill only with more of the inhibitor, or less of that gas."]}}}, "precursor_on_a_full_layer": {"Ru(0001)": {"cell": "1.57 nm², with 152 atoms in the slab and its layer, 2×2 k-points and a cutoff of 570 eV", "whole_molecule": {"held_by": "no bond or hydrogen bond, going by distances", "shortest_distances_Å": {"its H to an inhibitor's F": 2.42}, "height_of_its_Ru_above_the_undisturbed_layer's_highest_heavy_atom_Å": -0.4, "bader_charge_of_the_bound_molecule_e": -0.01, "binding_energy_eV": {"r²SCAN+rVV10": -0.71, "rev-vdW-DF2": -0.56, "optB88-vdW": -0.79, "spread": "0.23 eV (32%)"}, "vibrations": "estimated", "desorption": {"log10_prefactor_per_second_at_250_C": 17.6, "log10_rate_constant_per_second": {"r²SCAN+rVV10": [10.4, 11.8, 12.7], "rev-vdW-DF2": [12.2, "at once", "at once"], "optB88-vdW": [9.4, 11.0, 12.0], "spread": [2.8, null, null]}}}, "fastest_reaction_by_r²SCAN+rVV10_at_250_C": {"equation": "Ru(tmm)(CO)₃ → C₇H₅O₃Ru* + H*, by C–H scission", "doubts": ["Some of these results are doubtful; see the notes after them."], "sort": "scission of one of its C–H bonds", "lengths_at_its_top_Å": {"C–H, parting": 1.53}, "reaction_energy_eV": {"r²SCAN+rVV10": 0.13, "rev-vdW-DF2": 0.42, "optB88-vdW": 0.31, "spread": "0.29 eV (223%)"}, "vibrations": "estimated", "log10_prefactor_per_second_at_250_C": 11.2, "notes_on_the_results": {"doubts": ["By r²SCAN+rVV10 at 250 °C its H could return within a second, so its rate holds only if that H is carried off."]}}, "other_reactions": [{"equation": "[C₆H₅FN]* + Ru(tmm)(CO)₃ → [C₆H₅FN]Ru(tmm)(CO)₂* + CO, where the inhibitor's group is in square brackets", "doubts": ["Some of these results are doubtful; see the notes after them."], "r²SCAN+rVV10": {"reaction_energy_with_the_by_product_in_the_gas_eV": 0.68}, "notes_on_the_results": {"doubts": ["Its saddle wasn't followed down to the reactants and the products."]}}]}, "SiO₂": "It wasn't calculated, since this layer isn't shown to stay at any of these temperatures, by any of the methods."}, "precursor_on_a_layer_with_one_molecule_missing": {"Ru(0001)": {"cell": "1.57 nm², with 139 atoms in the slab and its layer, 2×2 k-points and a cutoff of 570 eV", "whole_molecule": {"held_by": "bonding of its C to the face's Ru", "shortest_distances_Å": {"its C to the face's Ru": 2.44}, "height_of_its_Ru_above_the_undisturbed_layer's_highest_heavy_atom_Å": 1.3, "bader_charge_of_the_bound_molecule_e": -0.12, "binding_energy_eV": {"r²SCAN+rVV10": -0.56, "rev-vdW-DF2": -0.21, "optB88-vdW": -0.26, "spread": "0.35 eV (63%)"}, "vibrations": "estimated", "desorption": {"log10_prefactor_per_second_at_250_C": 18.1, "log10_rate_constant_per_second": {"r²SCAN+rVV10": [11.6, 12.9, "at once"], "rev-vdW-DF2": ["at once", "at once", "at once"], "optB88-vdW": ["at once", "at once", "at once"]}}}, "notes_on_the_results": {"doubts": ["The whole precursor binds more strongly once it has entered between the inhibitors, which is listed as a reaction."]}}, "SiO₂": "It wasn't calculated, since this layer isn't shown to stay at any of these temperatures, by any of the methods."}, "comparison": {"about": "These are calculated steps on ideal slabs, and no forecast of whether or where a film grows, even where the methods agree. A rule that we built on such steps called 22 of 50 published cases of selective deposition rightly (44%), where always saying “no selectivity” gets 25. What follows comes from the same states as the rates above. The precursor's uptake is how often an empty site gains it for at least a second. Where the bound molecule stays that long, every collision is assumed to count, less any that a calculated saddle before that state turns back. Otherwise it's the collisions times the chance of its likeliest reaction that leaves its central atom there. It has a range where a product can fall back or carry that atom off, or where the whole molecule, if it ignored its neighbours, would fill most sites but leaves within a second, as the further step that uses that state up takes a second or no time. Where r²SCAN+rVV10 has a by-product leave within that second, its calculated exit is the further step, and gives no range. By our own criterion the inhibitor stays where a lone molecule takes the layer's form within 100 s at 100 Pa, and then can't return to the gas within a second. A form that loses an H to a metal, or an acidic one to a bare metallic nitride's N or a metal's adsorbed O (whose hop to the metal is assumed), stays instead unless it's over 0.2 eV uphill in free energy, with that H adsorbed or gone as H₂ at 0.1 Pa, and always where we lack the H's energy. The layer is then taken to be complete, unless heat removes one of its molecules, or takes one over the top of a scission on a metal (other than a β hydrogen's), within a second, which may only thin it, and the precursor then has no rate. Nor has it where a form that wouldn't last crosses such a top, or loses one of two fragments other than H, sooner than it returns to the gas. Otherwise, where no form stays the surface is taken to be clean, though a few molecules may still break there, and where only another form does, whose layer wasn't calculated, the precursor has no rate. A layer is full by our own cut-off on what a further molecule gains, and a missing molecule's site is as it was before the inhibitor came. Further bonds, cross-links and reactions of a molecule's leftover ligands are left out, and only a few sorts of loss were searched. A form that has given off a by-product is assumed not to return, though on a hydroxylated oxide it might, by taking a neighbouring OH's proton.", "the_inhibitor's_fate": {"Ru(0001)": {"note": "These leave out its decomposition, which has no calculated rate.", "r²SCAN+rVV10": ["stays unless it decomposes", "stays unless it decomposes", "stays unless it decomposes"], "rev-vdW-DF2": ["stays unless it decomposes", "stays unless it decomposes", "stays unless it decomposes"], "optB88-vdW": ["stays unless it decomposes", "stays unless it decomposes", "stays unless it decomposes"]}, "SiO₂": {"r²SCAN+rVV10": ["reacts too slowly to stay", "reacts too slowly to stay", "reacts too slowly to stay"], "rev-vdW-DF2": ["reacts too slowly to stay", "reacts too slowly to stay", "reacts too slowly to stay"], "optB88-vdW": ["reacts too slowly to stay", "reacts too slowly to stay", "reacts too slowly to stay"], "HSE06-D3(BJ)": ["reacts too slowly to stay", "reacts too slowly to stay", "reacts too slowly to stay"], "ωB97M-V": ["reacts too slowly to stay", "reacts too slowly to stay", "reacts too slowly to stay"]}}, "log10_of_the_precursor's_uptake_on_Ru(0001)_over_that_on_SiO₂": {"without the inhibitor": {"r²SCAN+rVV10": [7.6, 8.0, "7.0 to 9.6"], "rev-vdW-DF2": [8.5, "7.9 to 9.6", "7.5 to 11.0"], "optB88-vdW": [4.5, "4.7 to 6.4", "4.8 to 8.3"], "spread": [4.0, 3.3, 2.7]}}, "at_250_C": {"the inhibitor": "By r²SCAN+rVV10, on Ru(0001) the inhibitor stays unless it decomposes, and on SiO₂ it reacts too slowly to stay. On Ru(0001) no rate is given for the layer's loss by heat or H₂. The film's own surface is like Ru(0001), so in this model further doses of the inhibitor would fare on the film as they do there.", "without the inhibitor": "By r²SCAN+rVV10, on Ru(0001) the precursor binds by 4.2 eV and stays, and is assumed to be taken up at every collision, which is an upper limit, as any barrier on its way in is left out. On Ru(0001) its bound state already has a bond far longer than in the gas, and so is partly reacted. On SiO₂ the precursor is taken up by reacting (O–H* + Ru(tmm)(CO)₃ → O–Ru(CO)₃(tmm·H)*), at about 10^-4 s⁻¹. Its calculated uptake is at least tenfold faster on Ru(0001) by all 3 methods."}}, "run_times": {"about": "Measured hours of all the calculations that this pair draws on, most of which other records share. A card is a GPU.", "programs": ["dft", "dft", "PET-MAD-S 1.6.0", "simple-dftd3 1.7"], "r²SCAN+rVV10": {"core_hours": 1716.51}, "rev-vdW-DF2": {"core_hours": 322.18}, "optB88-vdW": {"core_hours": 353.22}, "HSE06-D3(BJ)": {"core_hours": 41.29, "card_hours": 0.06}, "ωB97M-V": {"core_hours": 81.69, "card_hours": 0.13}, "searches, and other runs": {"core_hours": 492.54, "card_hours": 0.29}}}